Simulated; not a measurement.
{"material": "amorphous Sb₅₄Si₁₄Se₃₂", "family": "selector and phase-change alloys", "design": {"base": "Sb", "second": "Se", "second_percent": 32, "third": "Si", "third_percent": 14, "fourth": null, "fourth_percent": 0}, "nominal_atomic_percent": {"Sb": 54.0, "Se": 32.0, "Si": 14.0}, "method": "One cell of this glass, which learned potentials quenched from the melt and DFT then relaxed. One cell's values scatter about the glass's. The melts were cooled under a load, which was chosen to bring six trial glasses near their measured densities. So fast a quench leaves more disorder than a real glass has, and the composition may really crystallise or unmix. VASP then calculated the cells in r²SCAN+rVV10 at one k-point, without spin. A cell counts as relaxed if no force is over 0.15 eV/Å. A learned potential proposes how the ions follow a strain or a field, and directions in which it slides are pinned. That can leave one cell's modulus a fifth too high. The moduli are Voigt's averages, an upper bound. Neighbours are counted within 0.4 Å of the sum of their covalent radii but not across four-membered rings, and their means are over the atoms. The mean bond length averages each kind of bond's median. The formation energy is from the elements' crystals and molecules, whose runs had their own cutoff and k-meshes, with no correction. The electrons' responses are plain r²SCAN's. The spectrum is of independent electrons on a finer mesh, with the empty bands raised by HSE06's shift. Tauc's line is fitted where α is 100,000 to 400,000 per cm. The index is at 1550 nm, from that spectrum alone. The index leaves out the defects' absorption, below the Tauc gap or under 0.25 eV in r²SCAN. A nearly gapless cell's index can be a fifth from the others'.", "check_against_measurements": {"summary": "Against measurements on chalcogenide films and glasses, this method's mean error, and its root-mean-square error in a change, were: density 3% low and 4% (32 cases, and 1 with no value); Young's modulus 14% low and 20% (32 cases); index 7% high and 11% (18 cases); dielectric constant κ 4% high and 24% (8 cases, and 2 with no value); Tauc gap 22% low and 29% (27 cases). Over amorphous materials of all sorts, they were 1% high and 2% for 50 bond lengths, and 1% high and 13% for 53 coordination numbers. Between like materials the Tauc gap did no better than predicting no change. There were too few cases to judge dielectric constant κ. No formation energy or thermal conductivity was compared.", "properties": {"density": {"bar": "met", "least_change_taken_as_resolved": "10%"}, "Young's modulus": {"bar": "missed, with an error in a change of 20%, against a bar of 13% and 44% for predicting no change", "least_change_taken_as_resolved": "22%"}, "refractive index": {"bar": "missed, with an error in a change of 11%, against a bar of 3.5% and 22% for predicting no change", "least_change_taken_as_resolved": "13%"}, "mean bond length": {"bar": "missed, with an error in a change of 2.7% among films, against a bar of 2% and 22% for predicting no change", "least_change_taken_as_resolved": "4%"}, "mean coordination number": {"bar": "missed, with an error in a change of 13% (15% among films), against a bar of 10% and 69% for predicting no change", "least_change_taken_as_resolved": "17%"}}, "failed": {"Tauc gap, between like materials": "an error in a change of 29%, against a bar of 9% and 24% for predicting no change"}}, "caution": "Some of these results are doubtful; see the notes after them.", "atoms_in_the_cell": {"Sb": 54, "Se": 32, "Si": 14}, "density_g_per_cm3": 5.086, "youngs_modulus_gpa": 23.382, "mean_coordination": 2.86, "mean_bond_length_angstrom": 2.662, "formation_energy_ev_per_atom": -0.095, "refractive_index": 4.266, "tauc_gap_ev": 0.333, "bulk_modulus_gpa": 18.736, "shear_modulus_gpa": 9.049, "hse06_gap_between_levels_at_gamma_ev": 0.568, "failures": ["It gave no response to a field. Its gap in r²SCAN is under 0.25 eV, which is too narrow for a finite field."], "structure_from_the_learned_potential": {"cubic_cell_side_angstrom": 14.515, "positions_angstrom": {"Sb": [[2.522, 1.953, 7.037], [3.282, 10.942, 12.419], [10.528, 12.058, 0.314], [0.379, 3.943, 2.311], [12.954, 4.645, 4.411], [11.761, 12.944, 4.445], [3.162, 3.437, 9.387], [8.664, 14.106, 1.283], [14.253, 0.231, 1.39], [4.291, 2.231, 4.225], [6.383, 2.035, 8.193], [13.419, 2.625, 0.108], [6.039, 12.105, 10.021], [10.556, 0.979, 3.237], [6.865, 4.188, 1.072], [9.378, 1.531, 13.782], [0.97, 4.37, 5.815], [14.184, 12.75, 11.402], [0.407, 7.454, 4.138], [2.979, 9.29, 6.729], [0.876, 1.491, 3.73], [1.605, 14.377, 10.053], [8.616, 2.67, 4.64], [0.274, 8.357, 6.839], [6.268, 14.184, 13.644], [5.806, 3.83, 6.016], [5.079, 14.03, 5.074], [1.775, 5.769, 8.226], [9.768, 2.435, 9.191], [12.88, 1.805, 5.111], [4.446, 14.434, 7.818], [7.505, 11.847, 12.549], [12.909, 12.205, 1.941], [2.463, 11.57, 8.388], [0.254, 10.348, 9.828], [2.593, 12.931, 4.071], [4.166, 6.273, 6.627], [12.365, 13.524, 9.23], [2.769, 5.8, 4.113], [11.439, 14.103, 13.052], [13.655, 10.932, 5.811], [9.948, 10.671, 4.616], [5.216, 12.471, 1.171], [4.104, 13.568, 11.638], [5.596, 10.217, 13.95], [0.95, 13.013, 6.388], [9.993, 12.901, 10.856], [10.884, 3.024, 1.233], [1.963, 0.036, 13.948], [1.308, 2.409, 11.353], [13.761, 3.468, 9.593], [6.73, 1.826, 2.674], [14.326, 1.196, 7.826], [8.062, 0.458, 6.371]], "Se": [[7.495, 8.219, 5.156], [10.731, 7.094, 13.833], [4.625, 9.941, 10.285], [5.464, 2.948, 12.233], [12.096, 8.609, 2.159], [5.857, 5.976, 2.72], [14.184, 6.179, 14.352], [8.22, 8.773, 1.441], [2.82, 8.086, 0.639], [8.464, 6.007, 7.883], [7.783, 11.743, 3.66], [10.513, 0.718, 7.353], [11.792, 2.284, 10.851], [4.748, 9.577, 3.195], [11.286, 7.999, 6.584], [8.098, 8.749, 10.551], [2.226, 7.328, 11.802], [9.346, 11.189, 7.118], [9.606, 5.983, 3.009], [14.031, 9.548, 13.613], [11.619, 4.395, 7.386], [5.627, 11.065, 6.545], [2.611, 12.299, 0.551], [2.754, 4.588, 14.219], [3.758, 1.45, 0.834], [11.301, 10.311, 11.644], [5.56, 6.033, 9.872], [8.474, 5.097, 11.599], [1.153, 9.764, 3.062], [11.414, 6.882, 10.18], [8.415, 0.558, 10.474], [5.799, 6.669, 13.425]], "Si": [[10.76, 6.312, 8.058], [2.925, 10.376, 4.374], [6.383, 10.204, 4.683], [3.54, 6.611, 13.56], [10.905, 9.784, 8.026], [10.153, 7.591, 1.472], [1.064, 7.887, 13.706], [6.217, 5.06, 11.822], [4.652, 3.342, 14.374], [12.825, 11.125, 8.25], [7.696, 7.256, 3.096], [12.73, 7.911, 0.069], [7.8, 6.579, 9.947], [10.379, 8.96, 10.155]]}}, "structure_relaxed_by_dft": {"cubic_cell_side_angstrom": 14.581, "positions_angstrom": {"Sb": [[2.465, 2.06, 7.042], [3.345, 10.912, 12.446], [10.549, 12.139, 0.324], [0.445, 3.853, 2.274], [12.943, 4.844, 4.027], [11.841, 12.996, 4.404], [3.046, 3.592, 9.406], [8.609, 14.162, 1.252], [14.34, 0.216, 1.187], [4.317, 2.377, 4.176], [6.406, 2.167, 8.163], [13.437, 2.695, 0.075], [6.235, 11.889, 10.209], [10.605, 1.018, 3.256], [6.995, 4.246, 1.075], [9.334, 1.587, 13.883], [0.631, 4.569, 5.939], [14.158, 12.821, 11.454], [0.46, 7.595, 3.979], [2.94, 9.398, 6.726], [0.587, 1.34, 3.694], [1.445, 14.532, 10.048], [8.746, 2.751, 4.715], [0.219, 8.442, 6.679], [6.445, 13.979, 13.57], [5.849, 3.999, 5.985], [5.062, 14.263, 5.094], [1.607, 5.911, 8.412], [9.854, 2.461, 9.263], [12.695, 2.118, 5.011], [4.444, 0.057, 7.877], [7.642, 11.487, 12.723], [12.969, 12.306, 1.863], [2.498, 11.608, 8.524], [0.234, 10.426, 9.915], [2.623, 13.076, 4.114], [3.984, 6.331, 6.688], [12.31, 13.521, 9.315], [2.651, 5.721, 4.198], [11.38, 14.206, 13.107], [13.706, 11.053, 5.835], [9.971, 10.696, 4.664], [5.262, 12.504, 1.137], [4.191, 13.542, 11.614], [5.54, 10.136, 14.122], [1.016, 13.035, 6.478], [9.914, 13.02, 10.896], [10.907, 3.054, 1.269], [2.21, 0.089, 13.901], [1.362, 2.449, 11.444], [13.859, 3.402, 9.632], [6.824, 1.936, 2.741], [14.39, 1.116, 7.828], [8.091, 0.52, 6.415]], "Se": [[7.507, 8.265, 5.189], [10.787, 7.191, 13.982], [4.683, 9.84, 10.376], [5.506, 2.93, 12.214], [12.072, 8.781, 2.221], [5.8, 6.082, 2.611], [14.214, 6.227, 0.113], [8.205, 8.894, 1.467], [2.888, 8.027, 0.724], [8.638, 5.92, 7.879], [7.815, 11.836, 3.814], [10.531, 0.718, 7.441], [11.895, 2.217, 10.902], [4.788, 9.634, 3.236], [11.379, 7.996, 6.6], [8.185, 8.705, 10.522], [2.182, 7.164, 12.001], [9.415, 11.173, 7.17], [9.562, 6.091, 3.042], [14.149, 9.532, 13.703], [11.881, 4.4, 7.443], [5.569, 11.065, 6.634], [2.651, 12.429, 0.552], [2.921, 4.485, 14.474], [4.126, 1.301, 0.742], [11.354, 10.336, 11.689], [5.675, 5.958, 9.824], [8.568, 5.083, 11.625], [1.204, 9.951, 3.017], [11.53, 6.883, 10.214], [8.429, 0.64, 10.544], [5.851, 6.637, 13.415]], "Si": [[10.92, 6.288, 8.087], [2.978, 10.508, 4.363], [6.393, 10.255, 4.767], [3.598, 6.526, 13.715], [10.993, 9.76, 8.064], [10.144, 7.718, 1.533], [1.077, 7.83, 13.91], [6.298, 5.028, 11.813], [4.849, 3.289, 14.41], [12.872, 11.149, 8.293], [7.632, 7.347, 3.089], [12.779, 7.998, 0.172], [7.917, 6.523, 9.923], [10.479, 8.954, 10.205]]}}, "notes_on_the_results": {"known_limit": "A later test found that the cells of amorphous Sb₅₄Si₁₄Se₃₂ have partly unmixed. On average, Sb is 81% of the atoms in a cell's richer half and 29% in the other, where a random mix would give about 62% and 46%. The means over the cells may therefore depend on their size, and needn't be a uniform film's."}, "run_times": ["melt and quench on a learned NEP in LAMMPS, and an anneal on PET-MAD-S 1.6, 6 runs (100 atoms): 999 to 1,168 s each on 4 vCPUs (AMD EPYC).", "r²SCAN+rVV10 relaxation in VASP, 6 runs (100 atoms): 530 to 1,325 s each on 16 vCPUs (AMD EPYC, Intel Xeon).", "r²SCAN response to a field in VASP, with no result, 3 runs: 91 to 6,946 s each on 16 vCPUs (AMD EPYC, Intel Xeon).", "r²SCAN+rVV10 elastic constants in VASP, 6 runs (100 atoms): 570 to 1,679 s each on 16 vCPUs (AMD EPYC).", "HSE06 levels in VASP, 4 runs (100 atoms): 157 to 225 s each on 16 vCPUs (AMD EPYC, Intel Xeon).", "r²SCAN optical spectrum in VASP, 4 runs (100 atoms): 571 to 597 s each on 16 vCPUs (AMD EPYC).", "r²SCAN response to a field in VASP (100 atoms): 7,701 s on 16 vCPUs (Intel Xeon)."]}